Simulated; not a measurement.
{"material": "amorphous Si₂₉Te₇₁ oxide", "family": "optical oxide films and glasses", "design": {"base": "Te", "second": "Si", "second_percent": 29, "third": null, "third_percent": 0, "fourth": null, "fourth_percent": 0}, "nominal_atomic_percent": {"O": 66.67, "Si": 9.67, "Te": 23.67}, "method": "One cell of this glass, which learned potentials quenched from the melt and DFT then relaxed. One cell's values scatter about the glass's. Springs kept the hot anions from pairing. So fast a quench leaves more disorder than a real glass has, and the composition may really crystallise or unmix. VASP then calculated the cells in r²SCAN+rVV10 at one k-point, without spin. A cell counts as relaxed if no force is over 0.15 eV/Å. A learned potential proposes how the ions follow a strain or a field, and directions in which it slides are pinned. That can leave one cell's modulus a fifth too high. The moduli are Voigt's averages, an upper bound. Neighbours are counted within 1.32 times the cation's usual distance to its three nearest anions, and their means are over the cations. The mean bond length averages each kind of bond's median. The formation energy is from the elements' crystals and molecules, whose runs had their own cutoff and k-meshes, with no correction. The electrons' responses are plain r²SCAN's. The spectrum is of independent electrons on a finer mesh, with the empty bands raised by HSE06's shift. Tauc's line is fitted where α is 30,000 to 200,000 per cm, and no gap is given where it ends well below the cells' lowest transitions. The index is at 633 nm, from ε∞ in a finite field, with that spectrum's dispersion.", "check_against_measurements": {"summary": "Against measurements on dense films and bulk glasses of oxides and oxynitrides, this method's mean error, and its root-mean-square error in a change, were: density 1% low and 5% (45 cases); Young's modulus 18% low and 21% (29 cases); index 1% high and 3% (34 cases); dielectric constant κ 3% low and 37% (76 cases); Tauc gap 13% low and 23% (31 cases, and 1 with no value). Over amorphous materials of all sorts, they were 1% high and 2% for 50 bond lengths, and 1% high and 13% for 53 coordination numbers. No formation energy or thermal conductivity was compared.", "properties": {"density": {"bar": "met", "least_change_taken_as_resolved": "12%"}, "Young's modulus": {"bar": "missed, with an error in a change of 21% (23% among films), against a bar of 11% and 64% for predicting no change", "least_change_taken_as_resolved": "26%"}, "refractive index": {"bar": "missed, with an error in a change of 4.1% among films, against a bar of 3.5% and 19% for predicting no change", "least_change_taken_as_resolved": "7%"}, "dielectric constant κ": {"bar": "missed, with an error in a change of 37% (45% among films), against a bar of 15% and 90% for predicting no change", "least_change_taken_as_resolved": "57%"}, "Tauc gap": {"bar": "missed, with an error in a change of 23%, against a bar of 9% and 39% for predicting no change", "least_change_taken_as_resolved": "26%"}, "mean bond length": {"bar": "missed, with an error in a change of 2.7% among films, against a bar of 2% and 22% for predicting no change", "least_change_taken_as_resolved": "4%"}, "mean coordination number": {"bar": "missed, with an error in a change of 13% (15% among films), against a bar of 10% and 69% for predicting no change", "least_change_taken_as_resolved": "17%"}}}, "atoms_in_the_cell": {"O": 68, "Si": 10, "Te": 24}, "density_g_per_cm3": 4.79, "youngs_modulus_gpa": 53.742, "mean_coordination": 4.147, "mean_bond_length_angstrom": 1.876, "formation_energy_ev_per_atom": -1.614, "bulk_modulus_gpa": 35.926, "shear_modulus_gpa": 21.485, "failures": [], "structure_from_the_learned_potential": {"cubic_cell_side_angstrom": 11.417, "positions_angstrom": {"O": [[1.722, 1.928, 8.318], [6.46, 10.524, 10.451], [9.597, 8.203, 4.284], [3.871, 7.89, 6.158], [0.53, 4.383, 5.557], [6.534, 10.773, 7.637], [0.339, 10.155, 1.063], [10.129, 10.262, 10.383], [7.105, 11.288, 5.063], [9.997, 11.2, 4.81], [1.259, 7.183, 4.862], [4.777, 10.32, 5.727], [10.726, 2.727, 7.735], [5.226, 6.424, 7.659], [8.957, 3.724, 2.769], [5.574, 4.201, 6.239], [10.306, 5.938, 0.623], [5.67, 4.891, 3.318], [4.345, 7.439, 10.144], [9.679, 8.551, 0.992], [3.913, 10.584, 10.528], [1.128, 1.213, 0.541], [2.17, 7.905, 8.885], [7.006, 1.679, 10.999], [6.78, 8.149, 9.048], [9.404, 5.314, 4.839], [3.081, 5.193, 6.349], [11.024, 9.06, 6.132], [9.308, 1.049, 1.68], [9.192, 4.849, 9.908], [10.87, 11.409, 8.089], [8.194, 4.836, 7.106], [4.603, 5.109, 0.486], [7.325, 6.764, 11.297], [1.978, 10.957, 2.89], [9.139, 9.516, 8.05], [5.281, 0.468, 1.028], [0.242, 3.009, 10.215], [7.618, 2.971, 5.185], [5.116, 9.299, 1.043], [10.36, 2.472, 4.663], [1.558, 10.553, 9.531], [6.382, 4.475, 9.864], [1.52, 2.054, 3.095], [2.08, 6.17, 11.192], [4.651, 2.506, 10.88], [3.792, 2.999, 4.358], [4.737, 2.906, 8.361], [2.642, 0.793, 5.467], [2.182, 3.695, 0.395], [6.919, 2.741, 1.657], [8.576, 0.541, 9.215], [3.416, 7.382, 1.567], [0.312, 8.151, 10.807], [9.148, 7.166, 6.748], [3.752, 0.467, 8.102], [5.389, 1.414, 6.277], [2.144, 9.867, 6.899], [6.973, 6.521, 5.43], [1.194, 4.55, 8.281], [9.412, 7.381, 9.707], [11.068, 3.216, 1.339], [4.483, 8.745, 3.603], [8.969, 1.281, 6.481], [4.585, 2.679, 1.893], [11.186, 7.081, 2.653], [6.007, 7.211, 2.248], [8.492, 6.579, 2.361]], "Si": [[0.614, 3.093, 8.637], [8.401, 5.966, 5.922], [5.973, 11.273, 6.227], [10.795, 9.316, 0.083], [9.619, 10.748, 8.938], [9.868, 7.104, 1.692], [0.817, 2.828, 0.322], [5.215, 10.58, 0.11], [5.718, 2.035, 0.689], [4.718, 8.174, 2.126]], "Te": [[10.9, 1.22, 6.495], [0.925, 9.291, 8.134], [7.1, 3.27, 6.945], [8.575, 1.084, 4.494], [3.103, 1.19, 3.632], [6.944, 5.76, 1.537], [8.969, 2.743, 1.072], [3.598, 2.077, 6.873], [4.55, 4.137, 9.866], [2.756, 0.59, 9.746], [1.305, 5.728, 6.593], [0.062, 8.431, 4.082], [5.017, 8.206, 8.484], [4.983, 6.026, 5.726], [7.704, 6.271, 9.474], [6.697, 0.675, 9.347], [3.308, 9.313, 5.104], [5.606, 3.035, 3.496], [9.084, 9.022, 6.114], [10.596, 4.188, 3.856], [2.529, 8.027, 10.84], [0.41, 0.377, 2.18], [10.676, 6.04, 10.183], [2.944, 5.281, 1.322]]}}, "structure_relaxed_by_dft": {"cubic_cell_side_angstrom": 11.538, "positions_angstrom": {"O": [[1.75, 1.946, 8.432], [6.529, 10.627, 10.548], [9.714, 8.294, 4.395], [4.047, 7.981, 6.12], [0.448, 4.465, 5.669], [6.569, 10.869, 7.734], [0.407, 10.292, 1.01], [10.301, 10.351, 10.457], [7.216, 11.468, 5.195], [10.113, 11.388, 4.99], [1.197, 7.213, 4.959], [4.89, 10.433, 5.713], [10.843, 2.721, 7.904], [5.202, 6.459, 7.757], [9.04, 3.801, 2.803], [5.594, 4.227, 6.372], [10.427, 6.068, 0.644], [5.745, 4.936, 3.309], [4.364, 7.517, 10.223], [9.839, 8.684, 0.994], [3.98, 10.725, 10.578], [1.16, 1.272, 0.57], [2.187, 7.992, 8.993], [7.102, 1.656, 11.09], [6.802, 8.181, 9.141], [9.396, 5.381, 4.885], [3.033, 5.285, 6.408], [11.115, 9.101, 6.252], [9.438, 1.133, 1.738], [9.267, 4.942, 10.084], [10.943, 11.515, 8.143], [8.229, 4.872, 7.179], [4.647, 5.155, 0.474], [7.338, 6.774, 11.397], [2.077, 11.079, 2.841], [9.266, 9.561, 8.155], [5.348, 0.474, 0.981], [0.306, 3.07, 10.348], [7.635, 2.973, 5.282], [5.14, 9.413, 0.996], [10.417, 2.565, 4.75], [1.606, 10.676, 9.558], [6.426, 4.507, 9.866], [1.564, 2.028, 3.153], [2.126, 6.244, 11.292], [4.759, 2.554, 10.98], [3.885, 3.021, 4.341], [4.712, 2.872, 8.474], [2.727, 0.778, 5.487], [2.212, 3.753, 0.441], [7.013, 2.785, 1.62], [8.649, 0.453, 9.323], [3.486, 7.464, 1.533], [0.323, 8.224, 10.91], [9.176, 7.227, 6.819], [3.728, 0.441, 8.139], [5.42, 1.407, 6.388], [2.183, 9.829, 6.924], [6.962, 6.571, 5.546], [1.198, 4.573, 8.354], [9.459, 7.454, 9.865], [11.189, 3.299, 1.353], [4.553, 8.876, 3.561], [9.065, 1.382, 6.594], [4.68, 2.672, 1.888], [11.273, 7.215, 2.718], [6.085, 7.322, 2.211], [8.58, 6.729, 2.348]], "Si": [[0.638, 3.114, 8.757], [8.412, 6.021, 6.003], [6.044, 11.398, 6.316], [10.961, 9.429, 0.066], [9.727, 10.817, 9.025], [9.989, 7.238, 1.717], [0.833, 2.892, 0.354], [5.267, 10.7, 0.067], [5.818, 2.045, 0.666], [4.781, 8.277, 2.084]], "Te": [[10.984, 1.248, 6.621], [0.972, 9.376, 8.197], [7.139, 3.308, 7.031], [8.684, 1.12, 4.624], [3.178, 1.219, 3.665], [7.044, 5.86, 1.577], [9.094, 2.804, 1.116], [3.631, 2.05, 6.957], [4.607, 4.144, 9.94], [2.792, 0.583, 9.812], [1.257, 5.775, 6.705], [0.059, 8.499, 4.195], [5.054, 8.246, 8.57], [4.981, 6.041, 5.839], [7.779, 6.31, 9.594], [6.792, 0.652, 9.457], [3.453, 9.405, 5.095], [5.685, 3.081, 3.467], [9.188, 9.079, 6.222], [10.633, 4.262, 3.951], [2.551, 8.093, 10.931], [0.503, 0.361, 2.183], [10.747, 6.143, 10.325], [2.996, 5.352, 1.296]]}}, "run_times": ["melt and quench on the learned potential PET-MAD-S 1.6 (with VASP's single points, to correct its pressure), 6 runs (99 to 102 atoms): 5,722 to 9,809 s each on 4 vCPUs (AMD EPYC).", "r²SCAN+rVV10 relaxation in VASP, 6 runs (99 to 102 atoms): 476 to 3,036 s each on 16 vCPUs (AMD EPYC, Intel Xeon).", "r²SCAN response to a field in VASP, 4 runs (99 to 102 atoms): 1,320 to 1,912 s each on 16 vCPUs (AMD EPYC, Intel Xeon).", "r²SCAN+rVV10 force constants in VASP, 4 runs (99 to 102 atoms): 590 to 1,012 s each on 16 vCPUs (AMD EPYC).", "r²SCAN+rVV10 elastic constants in VASP, 6 runs (99 to 102 atoms): 828 to 1,438 s each on 16 vCPUs (AMD EPYC, Intel Xeon).", "HSE06 levels in VASP, 4 runs (99 to 102 atoms): 175 to 309 s each on 16 vCPUs (AMD EPYC).", "r²SCAN optical spectrum in VASP, 4 runs (99 to 102 atoms): 562 to 700 s each on 16 vCPUs (AMD EPYC, Intel Xeon)."]}